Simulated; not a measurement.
{"formula": "GdCo3O6", "space_group": "C2/m", "property": "magnetic ground state among collinear orders", "method": {"name": "r²SCAN+U (U = 2.3 eV on Co)", "program": "dft", "known_error": "On oxides and halides with a U in our tests, it told rightly whether a magnet has a net moment or is an antiferromagnet in 158 of 184, missed measured ordered moments by 0.3 μB on average, and gave an order to 10 of 11 that really have none. Its competing phases and elements may have used any of our builds. Put on one zero, their energies agreed within 0.13 meV per atom in nine of ten, but about one magnetic run in fifty ended in another state."}, "notes": ["The moments are spins alone, and a site's is that within a sphere whose radius is about 0.4 of its atom's shortest bond.", "In our tests on oxides, the gap in r²SCAN with a U missed measured ones by 0.5 eV on average, and was about as often too wide as too narrow."], "caution": "Some of these results are doubtful; see the notes after them.", "values": {"magnetic_order": "ferromagnetic", "kind_of_order_is_decided_in_this_method": false, "net_moment_μB_per_formula_unit": 7.0, "magnetisation_T": 0.74, "site_moments_μB": {"Gd": 6.86}, "list_of_orders": [{"order": "spins opposed in 2/3 of the Gd–Gd pairs at 4.88 Å, all at 5.57 Å and none at 6.25 Å", "energy_meV_per_magnetic_atom": -0.2}, {"order": "spins opposed in 2/3 of the Gd–Gd pairs at 4.88 Å, none at 5.57 Å and none at 6.25 Å", "energy_meV_per_magnetic_atom": -0.1}, {"order": "spins opposed in 2/3 of the Gd–Gd pairs at 4.88 Å, all at 5.57 Å and all at 6.25 Å", "energy_meV_per_magnetic_atom": -0.1}, {"order": "spins opposed in none of the Gd–Gd pairs at 4.88 Å, all at 5.57 Å and all at 6.25 Å", "energy_meV_per_magnetic_atom": -0.1}, {"order": "parallel spins", "energy_meV_per_magnetic_atom": 0}]}, "structure": {"cell": {"a": 4.884, "b": 8.454, "c": 5.566, "beta": 106.91}, "sites": [["Gd", "2a", 0, 0, 0], ["Co", "2d", 0, 0.5, 0.5], ["Co", "4h", 0, 0.1683, 0.5], ["O", "4i", 0.227, 0, 0.6879], ["O", "8j", 0.2306, 0.3343, 0.6897]], "relaxed_in": "r²SCAN+U (U = 2.3 eV on Co)", "starting_structure": "a guess, made by putting other elements into another crystal's structure, and relaxing or resizing it with learned potentials"}, "ground_state": {"method": "r²SCAN+U", "program": "dft", "energy_above_hull_meV_per_atom": 20}, "notes_on_the_results": {"notes": ["By their coarse meshes of k-points, the list's energies can be several meV off.", "The lowest orders that were compared lie within 1 meV per magnetic atom of each other, so in this method the crystal would order only below about 10 K, if at all, unless other pairs of spins couple more strongly.", "The magnetic order is undecided, since the lowest states are too close to rank with confidence. One of them has opposed spins and no net moment, and the values are for another.", "No state is clearly lower than this one, of those found from 12 collinear starts. The list's distances and energies, per Gd, are from rougher runs with fewer k-points, on the structure relaxed from parallel spins. With the full k-points, and relaxed only where that promised a gain, the best other state lies 0.2 meV per Gd lower. That is so slight that parallel spins are shown by convention. The list leaves out further states, from 0.0 up.", "A run that starts from free atoms' orbitals, with high parallel spins, ends instead in another insulating state. That lies 364 meV per atom above the lowest state that a search of the orbitals finds, with both on a starting guess that a learned potential had relaxed and DFT hadn't."]}}